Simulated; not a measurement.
{"formula": "RbCu2RhCl8", "space_group": "P-3", "property": "band gap", "method": {"name": "HSE06, without phonons or spin–orbit coupling", "program": "dft", "known_error": "In our tests on 44 magnetic insulators of 3d metals, HSE06 missed the measured gap, mostly an edge of absorption, by 0.7 eV on average, and was usually too wide."}, "notes": ["The least direct gap is taken within one spin.", "HSE06's band edges were sought on its k-mesh, at points where the ground state's bands lie at or near their edges, and where its own levels pointed to a narrower gap. So a place that symmetry doesn't fix is usually taken from those bands, and is only rough.", "Coordinates of k are in the reciprocal axes of the conventional cell.", "The remaining notes are on the crystal's structure and ground state.", "r²SCAN binds monovalent Cu in halides too weakly against divalent Cu and the metal, by 0.3 to 0.5 eV for each Cu atom in our tests against measurement. So it makes the real CuCl, CuBr and CuI unstable, and halides with less Cu too stable.", "r²SCAN+rVV10 can choose the wrong magnetic order, or give one to a crystal that really has none."], "caution": "The crystal's structure or ground state is in some doubt; see the notes after the results.", "values": {"band_gap_eV": 1.85, "gap_type": "indirect, but nearly direct", "valence_top_at": "near k = (0.3, −0.25, 0.19)", "conduction_bottom_at": "M", "least_direct_gap_eV": 1.86, "least_direct_gap_at": "M", "sizes_of_the_largest_moments_within_atomic_spheres_μB": {"Cu": 0.65, "Cl": 0.15}}, "structure": {"cell": {"a": 6.12, "c": 8.486}, "sites": [["Rb", "1a", 0, 0, 0], ["Cu", "2d", "1/3", "2/3", 0.2905], ["Rh", "1b", 0, 0, 0.5], ["Cl", "2d", "1/3", "2/3", 0.0343], ["Cl", "6g", 0.0291, 0.3251, 0.6603]], "relaxed_in": "r²SCAN+rVV10", "starting_structure": "a calculated one from the Alexandria database"}, "ground_state": {"method": "r²SCAN+rVV10", "program": "dft", "energy_above_hull_meV_per_atom": 80, "band_gap_eV": 0.19, "magnetic_order": "ferromagnetic", "kind_of_order_is_decided_in_this_method": false}, "notes_on_the_results": {"notes": ["Both edges belong to the minority spin.", "The remaining notes are on the crystal's structure and ground state.", "The magnetic order is undecided, since the lowest states are too close to rank with confidence.", "The gap depends on the order: in r²SCAN+rVV10 and on the same k-points, another state, with opposed spins and no net moment, has a gap that is 0.08 eV wider."]}, "run_times": {"this_property": ["HSE06 single point with band energies, 3 runs (12 atoms, 24 k-points, spin-polarised): from 48 s (bands at 2 k-points) to 80 s (bands at 7 k-points) on 16 vCPUs (Intel Xeon), summing to 3.1 min."]}}